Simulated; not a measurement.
{"formula": "K3Na2InO4", "space_group": "P2_1/c", "property": "Bader charges", "method": {"name": "r²SCAN, with Bader's analysis of the density", "program": "our DFT code", "known_error": "In our tests on over 100 crystals, our DFT code's and VASP's mean charges of an element differed by 0.01 e in the median, and by about 0.3 e at most, in perchlorates, where our DFT code's match a calculation with all the electrons."}, "notes": ["A Bader charge is not an oxidation state: in a salt it's usually smaller, and in an alloy it also counts how the atoms share the space.", "Our own script averages the atoms' charges, and gives any maximum of the density on a bond between two like atoms of a non-metal or metalloid to those atoms.", "The remaining notes are on the crystal's structure and ground state.", "The gap in r²SCAN is typically 20 to 30% too narrow, by our tests."], "structure": {"cell": {"a": 7.277, "b": 9.657, "c": 12.321, "beta": 125.39}, "sites": [["K", "4e", 0.0448, 0.2349, 0.1571], ["K", "4e", 0.2735, 0.0094, 0.5115], ["K", "4e", 0.4503, 0.6742, 0.6174], ["Na", "4e", 0.189, 0.5736, 0.7259], ["Na", "4e", 0.2471, 0.162, 0.9919], ["In", "4e", 0.2948, 0.6284, 0.2709], ["O", "4e", 0.0721, 0.7148, 0.0838], ["O", "4e", 0.1481, 0.0303, 0.8076], ["O", "4e", 0.4013, 0.7116, 0.9109], ["O", "4e", 0.4103, 0.0777, 0.2114]], "relaxed_in": "r²SCAN", "starting_structure": "a calculated one from the Materials Project"}, "values": {"mean_charges_e": {"K": 0.8, "Na": 0.84, "In": 1.65, "O": -1.43}, "mean_basin_volumes_Å3": {"K": 20.3, "Na": 9.1, "In": 15.6, "O": 20.5}}, "ground_state": {"method": "r²SCAN", "program": "our DFT code", "energy_above_hull_meV_per_atom": 0, "magnetic_order": "none"}, "run_times": {"this_property": ["Our DFT code, r²SCAN single point with Bader charges (40 atoms, 54 k-points): 19 s on 16 vCPUs (AMD EPYC)."]}}